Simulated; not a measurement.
{"formula": "Co2PuI8", "space_group": "P-1", "property": "electric field gradients and quadrupole couplings", "method": {"name": "r²SCAN+U+rVV10 (U = 2.3 eV on Co)", "program": "dft", "known_error": "In our tests on 74 crystals, none a known magnet or with a U, 83 quadrupole couplings lay typically 10% from the measured ones, but small ones can be far off, and in four salts with nearly degenerate d orbitals Fe's Mössbauer splittings were mostly 1.6 to 3 times too large."}, "notes": ["The gradients are for atoms at rest. Vzz is the tensor's principal value of largest size. A coupling is the size of eQVzz/h, for the isotope's tabulated quadrupole moment Q (Stone, IAEA, INDC(NDS)-0833, 2021). A site's number counts its element's sites in the structure's order.", "Spin–orbit coupling is left out, which can move the gradients at and beside Pu and I. In our tests it moved some heavy elements' by next to nothing, and Bi's in Bi₂Se₃ by over half.", "The gradients are those of the magnetic state, whose order, uneven filling of the orbitals or slight distortion can give a site a gradient or an asymmetry that the structure's symmetry forbids. Where it makes a site's atoms differ, the largest is given. An NQR line leaves out the hyperfine field of that order, which would split it.", "The remaining notes are on the crystal's structure and ground state.", "A partly filled 5f shell has several states in r²SCAN, and a calculation can end in one that is up to 0.1 eV per atom above the lowest, with another gap and another ranking of the magnetic orders. An order of the 5f electrons can distort a crystal far more here than it really does: in our tests it strained a cubic one by 3.5%.", "r²SCAN puts the filled 5f levels of plutonium too high and the empty ones too low, which can close a gap, and then makes its magnetic order unreliable.", "r²SCAN+U+rVV10 can choose the wrong magnetic order, or give one to a crystal that really has none."], "caution": "Some of these results are doubtful; see the notes after them.", "values": {"sites": {"Co": {"Vzz_1e21_V_per_m2": 1.89, "asymmetry": 0.51, "isotope": "59Co", "quadrupole_coupling_size_MHz": 19.2, "highest_NQR_line_MHz": 3.99}, "Pu": {"Vzz_1e21_V_per_m2": null}, "I1": {"Vzz_1e21_V_per_m2": 27.1, "asymmetry": 0.64, "Vzz_axis": "at 20° to its shortest bond (to Co)", "isotope": "127I", "quadrupole_coupling_size_MHz": 451, "highest_NQR_line_MHz": 127}, "I2": {"Vzz_1e21_V_per_m2": -21.8, "asymmetry": 0.86, "Vzz_axis": "at 88° to its shortest bond (to Co)", "isotope": "127I", "quadrupole_coupling_size_MHz": 362, "highest_NQR_line_MHz": 98.1}, "I3": {"Vzz_1e21_V_per_m2": -23.1, "asymmetry": 0.86, "Vzz_axis": "at 88° to its shortest bond (to Co)", "isotope": "127I", "quadrupole_coupling_size_MHz": 384, "highest_NQR_line_MHz": 104}, "I4": {"Vzz_1e21_V_per_m2": 29.7, "asymmetry": 0.33, "Vzz_axis": "towards a neighbouring Co", "isotope": "127I", "quadrupole_coupling_size_MHz": 493, "highest_NQR_line_MHz": 145}}}, "structure": {"cell": {"a": 6.911, "b": 7.3, "c": 8.518, "alpha": 89.6, "beta": 88.89, "gamma": 88.81}, "sites": [["Co", "2i", 0.3755, 0.1682, 0.2552], ["Pu", "1a", 0, 0, 0], ["I", "2i", 0.245, 0.8268, 0.7374], ["I", "2i", 0.2462, 0.8309, 0.2539], ["I", "2i", 0.2574, 0.3307, 0.9946], ["I", "2i", 0.2582, 0.3395, 0.4959]], "relaxed_in": "r²SCAN+U+rVV10 (U = 2.3 eV on Co)", "starting_structure": "a calculated one from the Alexandria database"}, "ground_state": {"method": "r²SCAN+U+rVV10", "program": "dft", "energy_above_hull_meV_per_atom": 72, "magnetic_order": "ferromagnetic", "kind_of_order_is_decided_in_this_method": false}, "notes_on_the_results": {"notes": ["In 10²¹ V/m², Vzz comes out as −5.89 (asymmetry 0.60) at Pu. That isn't given as a value, since the f shell may be partly filled, and this calculation can't be relied on for which of its orbitals are filled.", "By Löwdin's projections, I1's p orbital along the axis of Vzz holds 1.64 electrons, and the two across it 1.80 each on average; I3's p orbital along the axis of Vzz holds 1.84 electrons, and the two across it 1.70 each on average; I4's p orbital along the axis of Vzz holds 1.68 electrons, and the two across it 1.88 each on average. These counts move charge from anions to cations, so they compare only between sites with like neighbours, and to about 0.03 electron. In our tests an imbalance of under 0.2 electron followed the gradient poorly.", "At Co, a coarser mesh of k-points may change the gradient by up to a quarter, or by 0.04 × 10²¹ V/m² where it is small.", "Where the asymmetry is near 1, Vzz's sign and axis say little.", "The remaining notes are on the crystal's structure and ground state.", "The crystal's relaxation moved far from the starting structure.", "The crystal's relaxation began in space group C2/m with 11 atoms in the primitive cell, and didn't keep that symmetry.", "The ground state's moments on plutonium are the spins alone, without the orbital moments that spin–orbit coupling brings. The real moments on plutonium, and their order, may be quite different, or they may vanish.", "The magnetic order is undecided, since no other order was obtained on this structure.", "The electrons with a U may settle in several states, and this is the lowest that a search found in this cell.", "The crystal comes out as a metal with its U, which suits insulators: a U favours moments, and an order of charges or orbitals that would open a gap can be missed."]}, "run_times": {"this_property": ["r²SCAN+U+rVV10 single point with electric field gradients, 2 runs (11 atoms, spin-polarised): 6.0 min (200 k-points) and 11 min (450 k-points) on 16 vCPUs (Intel Xeon).", "r²SCAN+U+rVV10 single point (11 atoms, 180 k-points, spin-polarised): 3.3 min on 16 vCPUs (AMD EPYC).", "Together these used 5.3 vCPU-hours."]}}